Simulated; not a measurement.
{"title": "Selective deposition: Mo(CO)₆ [hexacarbonylmolybdenum] on a layer of the inhibitor butanal on bare TiN(100)", "layer": {"each_molecule_binds_by": "butanal → C₄H₇O* + ½ H₂", "molecules_in_the_full_cell": 10, "molecules_per_nm2": 5.6, "note": "The layer is taken as given here, whether or not it would form and last at a process's temperature."}, "notation": "A star marks what is bound to the surface, and an inhibitor's group is written as its formula in square brackets.", "series": [{"series": "Selective deposition: Mo(CO)₆ [hexacarbonylmolybdenum] on a layer of butanal on each surface", "what_changes": "the surface"}, {"series": "Selective deposition: each precursor on a layer of butanal on bare TiN(100)", "what_changes": "the precursor"}, {"series": "Selective deposition: Mo(CO)₆ [hexacarbonylmolybdenum] on a layer of each inhibitor on bare TiN(100)", "what_changes": "the inhibitor"}], "method": {"slab": "The slab was cut from the bulk crystal, with 4 atomic layers. The lowest 2 are held at the bulk's places. Its pattern was then repeated in a wider cell. Learned potentials proposed the layer's packing. For this record DFT relaxed all but the 80 held atoms of the slab's 280 (Ti₈₀C₄₀H₇₀N₈₀O₁₀), in a periodic cell of 13.36 by 13.36 Å at 90° (1.78 nm²) that is 32.5 Å high. Those atoms and that height are the full layer's.", "dft": "Plane-wave PAW DFT, with a cutoff of 540 eV (around which the plane waves fade out), a 2×2 mesh of k-points shifted from Γ by 0.5 and 0.5 of a step, Gaussian smearing of 0.2 eV and a dipole correction. Each gas is one molecule in a box, at the same cutoff. Structures were converged on r²SCAN+rVV10's own forces, to 0.05 eV/Å, or at worst 0.1, unless a doubt says otherwise, by our optimiser, in which a learned potential only chooses the next point. Each energy is then a single point with a search for lower electronic states, magnetic ones included. The values in optB88-vdW and rev-vdW-DF2 are such single points on r²SCAN+rVV10's structures, and not those methods' own minima or saddles.", "search": "The structures were proposed by the potential PET-MAD (PET-MAD-S 1.6, learned from r²SCAN without spin), with D3(BJ) added. For binding, the whole precursor was dropped on the layer from up to 32 starts, and the lowest were briefly annealed with the layer. A reaction's own start counts as bound too, unless the potential's way in to it has a hump that would hinder it. A lower start behind such a hump is noted, or listed as a reaction if it binds by over 1.8 eV. Each search's energies count from the lowest, in DFT, of a few forms of the layer alone, among them any lower one that it had itself made. These reactions were searched, unless a note says otherwise: the sort that is fastest on the clean face and up to two others, at the roomiest places that the layer leaves, and the likeliest of a few sorts of attack on the inhibitor. For each, the precursor was lowered into the layer from up to 32 starts, held with its bonds half made, and annealed. The lowest structures were climbed to saddles, or scanned along those bonds. Where the top was low, the precursor was also drawn back out by stages, to look for a higher point on its way in. DFT then converged the best path's top and its products, but didn't follow the path between them. A saddle has a negative curvature in DFT along the reacting bonds, and may have soft unstable motions besides. Where none was reached, the top is a structure that springs held, without the springs' energy, which can lie above or below the true saddle. Where the way in has a top too, the values are for the one whose free energy at 500 K is estimated to be higher, and each rate takes whichever is higher by its own method and temperature. A second learned potential also annealed some of the best structures, and its structure is used where DFT found that clearly lower. A lower pose or path, or another reaction altogether, may exist.", "states": "All of these are r²SCAN+rVV10's, unless a key names another method. An atom's number is its place in the cell, and a bonded neighbour is any atom within about 1.3 times the sum of the covalent radii, which at a saddle can be a mere contact. Energies count from the surface before the step, with any arriving gas far away. The dipole is the whole cell's, and is positive where its positive end is on top. The room above a site is the mean distance to the inhibitors' nearest heavy atom from points 1.5, 3 and 4.5 Å above it, each counted up to 6 Å. Positions are those of the precursor and the atoms that hold it, with the vacuum along +z.", "rates": "Rates are by transition-state theory, from each named method's energies on r²SCAN+rVV10's structures, with a value for each temperature. The spread is the range of the methods' logarithms. rev-vdW-DF2 and optB88-vdW are close kin, so their agreement shows little. Gases are ideal, with their translation, rigid rotation, symmetry number and spin. Estimated vibrations come from a rule of ours, which turns a gas's rigid motions into soft vibrations and is fitted to calculated ones, so their prefactors are only typical ones. On 919 calculated states, most of them outside that fit, it misses the free energy's thermal part by 12% on average (about 13-fold in a rate at 280 °C), and by far more with bulky ligands, so it's shifted to match a like calculated state where there is one. For a bulky precursor that is bonded or reacting on an insulator's layer, that shift instead comes from fits of ours to how tightly its structure is held, made on about 4,000 calculated states. With each face left out in turn, they miss those states' thermal part by 5% on average (about threefold in a rate at 250 °C). They're less sure in the most crowded states, and at a top that is no saddle. On a conductor's layer the same fits are used, and are less sure, since they were made on insulators. They're corrected there by half of their mean miss on the clean face, for that precursor or else for others. Every site is taken to cover 0.2 nm², to match the calculated one, to ignore its neighbours and to trap each molecule that strikes it while it's empty. Desorption follows from that by detailed balance. “At once” marks a constant over kT/h, about 10¹³ s⁻¹, where this theory fails and no spread is given. A reaction's rate is how fast an unreacted site is converted for good, if that were its only reaction. A product can fall back until its by-product leaves, or until a further step uses it up, which is assumed to take a second. Only the time that a site spends unreacted is counted, so a rate can exceed that step's. The rate includes the wait for a molecule, so it can't exceed the collisions, and methods that all reach that limit may still differ on the barrier. Tunnelling, other conformers and a weakly bound molecule's free gliding are left out, so the spread isn't the whole error. These are single steps on an ideal face, and not rates of growth."}, "known_errors": ["A second check judged r²SCAN+rVV10's mean errors by pass marks that we fixed beforehand. Its measurements are mostly of small molecules, and its desorptions mostly of weakly bound ones, near 200 K. The 55 free-energy barriers to desorption from metals were 22% off, mostly too high, which passes, but is no better than guessing one value for all (rev-vdW-DF2 was 30% off, mostly too low, and misses). Without Au and Ag r²SCAN+rVV10's error is 32%, which would miss. The 31 on bare oxides and graphite were 18% off, which passes (rev-vdW-DF2 was 29% off, and misses). The 20 prefactors of desorption were 1.5 decades off, mostly too high, which only just passes, but is no better than guessing one value for all. The 16 free-energy barriers to a first reaction on metals were 26% off, mostly too low, which misses (rev-vdW-DF2 was 26% off, mostly too low, and misses). The 14 free-energy barriers to a layer's decomposition on metals were 51% off, mostly too high, which misses, and is no better than guessing one value for all (rev-vdW-DF2 was 50% off, and misses). The worst was four times too high, in a perfect layer that left its fragments no free site, and 3 more layers gave no value. The 10 chances that a precursor reacts at a collision were 4.2 decades off, too high in 8, which misses, and is no better than guessing one value for all (rev-vdW-DF2 was 4.0 decades off, too high in 8, and misses). About half of those references are our estimates from the dose that saturates a face, whereas the calculation is for its best site. The 12 chances that H₂ or CH₄ reacts at a collision with a metal were 1.6 decades off, too high in 12, which passes (rev-vdW-DF2 was 1.0 decades off, too high in 10, and passes). The 43 full layers' densities were 27% off, which misses. On metals the outcome was right for 42 of 43 molecules that react on heating, and 18 of 27 that leave whole, which misses. Another 5 of its slowest cases hadn't ended. No rate was checked for a precursor of Mo, Ru or Hf, on a native oxide, or for any precursor on a layer.", "The layer is one packing in a small periodic cell, on an ideal slab, and a missing molecule repeats in every cell. A real layer has a range of gaps, and boundaries and dirt, and can spread aside to make room. A co-reactant can also change it, as by hydrolysing a silane's remaining ligands. So these numbers don't say whether a real film grows. No barrier in a layer has been checked against a measurement.", "Forty cases on layers were searched again, from another seed and with twice the effort. In r²SCAN+rVV10, 76 bound states moved by 0.06 eV on average (5% of the binding), and three were lower by 0.2 to 0.9 eV. 126 reactions' tops moved by 0.15 eV (13% of their mean distance from the gas's level): 12 were lower by 0.2 to 1.3 eV, and 14 higher by 0.2 to 1.0. Both searches share their potentials and their rules for sites, and can miss the same path.", "Outside the rates, energies are electronic ones, extrapolated to no smearing, with no zero-point, thermal or entropy terms and no spin–orbit coupling. They hold for this slab and coverage, and the slab's size wasn't varied for this case.", "These are calculated steps on ideal slabs, and no forecast of whether or where a film grows, even where the methods agree. A rule that we built on such steps called 22 of 50 published cases of selective deposition rightly (44%), where always saying “no selectivity” gets 25."], "on_the_full_layer": {"the_layer_alone": {"room_above_the_roomiest_site_Å": 2.5, "work_function_eV": 3.6, "dipole_e_Å": -1.1}, "binding": {"value": {"quantity": "adsorption energy of the whole precursor, which is negative where it binds", "eV": {"r²SCAN+rVV10": -0.56, "optB88-vdW": -0.74, "rev-vdW-DF2": -0.44}, "agreement": "The slab's 3 methods with dispersion agree on the sign, and span 0.30 eV, or 54% of r²SCAN+rVV10's value."}, "held_by": "no bond or hydrogen bond, going by distances", "shortest_distances_Å": {"its C to an inhibitor's H": 2.62}, "height_of_its_Mo_above_the_undisturbed_layer's_highest_heavy_atom_Å": 1.3, "bader_charge_of_the_bound_molecule_e": -0.03}, "reactions": [{"sort": "scission of its Mo–CO bond", "equation": "Mo(CO)₆ → Mo(CO)₅* + CO*"}, {"sort": "an attack at a lone pair of the inhibitor's O", "equation": "[C₄H₇O]* + Mo(CO)₆ → [C₄H₇O]Mo(CO)₅* + CO"}], "not_searched": ["The clean face's reaction Mo(CO)₆ → MoC₆O₆*, with new covalent bonds wasn't searched here."], "rates": {"celsius": [150, 250, 350], "gas_pressure_Pa": 10, "log10_collisions_with_a_site_per_second": [4.2, 4.2, 4.1], "the_whole_molecule": {"vibrations": "estimated", "entropy_of_adsorption_J_per_mol_K_at_250_C_and_1_bar": -162, "desorption": {"log10_prefactor_per_second_at_250_C": 16.4, "arrhenius_activation_energy_eV_at_250_C": {"r²SCAN+rVV10": 0.44, "optB88-vdW": 0.63}, "log10_rate_constant_per_second": {"r²SCAN+rVV10": [11.1, 12.2, 12.8], "rev-vdW-DF2": [12.5, "at once", "at once"], "optB88-vdW": [8.9, 10.4, 11.3], "spread": [3.6, null, null]}}, "log10_share_of_sites_taken_if_it_did_not_react": {"r²SCAN+rVV10": [-6.9, -8.0, -8.7], "rev-vdW-DF2": [-8.3, -9.1, -9.6], "optB88-vdW": [-4.7, -6.2, -7.2], "spread": [3.6, 2.9, 2.4]}}, "reactions": [{"equation": "Mo(CO)₆ → Mo(CO)₅* + CO*"}, {"equation": "[C₄H₇O]* + Mo(CO)₆ → [C₄H₇O]Mo(CO)₅* + CO, where the inhibitor's group is in square brackets", "vibrations": "estimated", "over_its_transition_state_from_the_bound_molecule": {"log10_prefactor_per_second_at_250_C": 9.9, "arrhenius_activation_energy_eV_at_250_C": {"r²SCAN+rVV10": 2.55, "rev-vdW-DF2": 2.84, "optB88-vdW": 2.68}, "log10_rate_constant_per_second": {"r²SCAN+rVV10": [-20.4, -14.6, -10.7], "rev-vdW-DF2": [-23.9, -17.4, -13.0], "optB88-vdW": [-22.0, -15.9, -11.7], "spread": [3.5, 2.8, 2.3]}}, "log10_reverse_rate_constant_per_second": {"r²SCAN+rVV10": [6.4, 7.5, 8.2], "rev-vdW-DF2": [6.1, 7.2, 8.0], "optB88-vdW": [6.1, 7.3, 8.0], "spread": [0.3, 0.3, 0.2]}, "desorption_of_its_by_product": "at once", "log10_chance_that_a_colliding_molecule_reacts_before_it_leaves": {"r²SCAN+rVV10": [-31.6, -26.8, -23.5], "rev-vdW-DF2": [-36.4, -30.7, -26.8], "optB88-vdW": [-30.9, -26.2, -23.1], "spread": [5.5, 4.5, 3.7]}, "log10_rate_per_site_per_second_if_it_were_the_only_reaction": {"r²SCAN+rVV10": [-27.4, -22.6, -19.4], "rev-vdW-DF2": [-32.2, -26.5, -22.7], "optB88-vdW": [-26.7, -22.1, -18.9], "spread": [5.5, 4.4, 3.8]}}]}}, "run_times": ["annealing of the layer with the learned potential PET-MAD and D3(BJ), 2 runs (268 to 280 atoms): 2,545 to 4,439 s each on 16 vCPUs (AMD EPYC, Intel Xeon).", "search for the precursor's poses on the layer with the learned potential PET-MAD and D3(BJ), 2 runs (281 to 293 atoms): 1,008 to 1,071 s each on 32 vCPUs (Intel Xeon).", "search for the precursor's reaction in the layer with the learned potential PET-MAD and D3(BJ), 4 runs (281 to 293 atoms): 3,988 to 5,213 s each on 32 vCPUs (AMD EPYC).", "r²SCAN+rVV10 relaxation of a molecule in the DFT code, with the learned potential PET-MAD choosing the steps, 2 runs (2 to 13 atoms): 14 to 85 s each on 8 vCPUs (AMD EPYC).", "r²SCAN+rVV10 single point of a molecule in the DFT code, with a search for lower electronic states, 2 runs (2 to 13 atoms): 18 to 46 s each on 8 vCPUs (AMD EPYC).", "r²SCAN+rVV10 relaxation, with the learned potential PET-MAD choosing the steps, 13 runs (279 to 293 atoms): 210 to 1,195 s each on 32 vCPUs (AMD EPYC, Intel Xeon).", "anneals by molecular dynamics, and relaxations with a learned potential, and not DFT, 8 runs (281 to 293 atoms): 93 to 231 s each on one shared H100.", "r²SCAN+rVV10 relaxation, with the learned potential PET-MAD choosing the steps, 7 runs (268 to 280 atoms): 264 to 1,813 s each on 16 vCPUs (AMD EPYC, Intel Xeon).", "r²SCAN+rVV10 single point, with a search for lower electronic states, 15 runs (268 to 293 atoms): 597 to 2,201 s each on 32 vCPUs (AMD EPYC, Intel Xeon).", "r²SCAN+rVV10 search for a saddle in the DFT code, with the learned potential PET-MAD choosing the steps, 7 runs (281 to 293 atoms): 388 to 4,194 s each on 32 vCPUs (AMD EPYC, Intel Xeon).", "rev-vdW-DF2 single point, with a search for lower electronic states, 15 runs (268 to 293 atoms): 233 to 591 s each on 32 vCPUs (AMD EPYC, Intel Xeon).", "optB88-vdW single point, with a search for lower electronic states, 15 runs (268 to 293 atoms): 357 to 929 s each on 32 vCPUs (AMD EPYC, Intel Xeon).", "rev-vdW-DF2 single point of a molecule in the DFT code, with a search for lower electronic states, 2 runs (2 to 13 atoms): 12 to 25 s each on 8 vCPUs (AMD EPYC).", "optB88-vdW single point of a molecule in the DFT code, with a search for lower electronic states, 2 runs (2 to 13 atoms): 10 to 25 s each on 8 vCPUs (AMD EPYC)."]}